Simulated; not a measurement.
{"formula": "C32H22F10N2O6", "space_group": "P-1", "property": "point defect", "of": {"defect": "S on F's site", "site": ["F", "2i", 0.2607, 0.7415, 0.5616]}, "method": {"name": "r²SCAN+rVV10 supercell at one k-point, searched from several starting structures in PBEsol, corrected for its size, and set against HSE06's band edges", "program": "VASP 6.6.1, with our DFT code for the band edges and the permittivity, and pydefect 0.10.1 for the correction", "known_error": "Twenty-four acceptors' levels were 0.26 eV from measured ones on average, and mostly too deep; formation energies were 0.5 eV off for Schottky and Frenkel pairs, nearly all in halides, and a like calculation of neutral oxygen vacancies was 0.8 eV off."}, "notes": ["The remaining notes are on the crystal's structure and ground state.", "In a crystal of molecules, the gap in r²SCAN+rVV10 was typically 35 to 45% narrower than by G₀W₀ in our tests."], "caution": "Some of these results are doubtful; see the notes after them.", "values": {"host_band_gap_eV": 3.54, "stable_charges": [1, 0, -1], "transition_levels": [{"charges": "+1/0", "above_valence_band_eV": 0.62, "below_conduction_band_eV": 2.92}, {"charges": "0/-1", "above_valence_band_eV": 2.18, "below_conduction_band_eV": 1.36}], "formation_energy_with_fermi_level_at_valence_band_top_eV": {"+1": -0.23, "0": 0.39, "-1": 2.57}, "formation_energy_with_fermi_level_in_mid_gap_eV": 0.39, "growth_for_these_energies": {"chemical_potentials_from_elements_at_0_K_eV": {"S": 0.0, "F": -2.82}, "in_equilibrium_with": ["the phases into which the crystal would decompose, in its place", "elemental C", "elemental S", "solid CO₂ from the Materials Project", "solid NH₄(HF)₃F from the Materials Project", "solid NH₄HF₂ from the Materials Project", "solid (H₃O)F from the Materials Project"]}, "unpaired_electrons": {"+1": 0, "0": 1, "-1": 0}, "capture_of_a_carrier": {"charge_before": -1, "captures": "hole", "zero_phonon_line_eV": 2.18, "relaxation_energy_eV": 0.23, "mean_phonon_energy_meV": null, "huang_rhys_factor": null, "classical_barrier_to_nonradiative_capture_eV": null, "emission_peak_if_radiative_eV": 1.95, "emission_width_at_300_K_eV": null}}, "structure": {"cell": {"a": 6.754, "b": 8.223, "c": 13.273, "alpha": 91.39, "beta": 106.18, "gamma": 90.93}, "sites": [["C", "2i", 0.0173, 0.0225, 0.058], ["C", "2i", 0.1556, 0.247, 0.1858], ["C", "2i", 0.1639, 0.1621, 0.2767], ["C", "2i", 0.2057, 0.4133, 0.1925], ["C", "2i", 0.2201, 0.2439, 0.374], ["C", "2i", 0.2364, 0.1508, 0.4716], ["C", "2i", 0.2378, 0.4296, 0.8673], ["C", "2i", 0.2594, 0.4963, 0.2893], ["C", "2i", 0.2653, 0.4104, 0.3795], ["C", "2i", 0.2574, 0.5908, 0.71], ["C", "2i", 0.2859, 0.5798, 0.8182], ["C", "2i", 0.3129, 0.6747, 0.296], ["C", "2i", 0.2942, 0.7344, 0.6652], ["C", "2i", 0.3547, 0.7216, 0.8796], ["C", "2i", 0.3646, 0.8714, 0.7282], ["C", "2i", 0.3961, 0.8647, 0.8357], ["H", "2i", 0.1226, 0.2407, 0.0254], ["H", "2i", 0.1276, 0.0334, 0.272], ["H", "2i", 0.1474, 0.0365, 0.4544], ["H", "2i", 0.184, 0.2215, 0.5295], ["H", "2i", 0.1988, 0.4778, 0.1215], ["H", "2i", 0.1786, 0.207, 0.8428], ["H", "2i", 0.2481, 0.7323, 0.2212], ["H", "2i", 0.2567, 0.7367, 0.356], ["H", "2i", 0.3041, 0.4747, 0.4552], ["H", "2i", 0.3969, 0.1208, 0.5085], ["H", "2i", 0.48, 0.6947, 0.317], ["O", "2i", 0.0287, 0.0744, 0.8822], ["O", "2i", 0.207, 0.4294, 0.9535], ["O", "2i", 0.2301, 0.2968, 0.808], ["N", "2i", 0.1005, 0.1719, 0.085], ["F", "2i", 0.1888, 0.4654, 0.6436], ["F", "2i", 0.2607, 0.7415, 0.5616], ["F", "2i", 0.3851, 0.7245, 0.9829], ["F", "2i", 0.4016, 0.0092, 0.6864], ["F", "2i", 0.4688, 0.9965, 0.8954]], "relaxed_in": "r²SCAN+rVV10", "starting_structure": "a measured one from the Crystallography Open Database"}, "ground_state": {"method": "r²SCAN+rVV10", "program": "our DFT code", "energy_above_hull_meV_per_atom": 299, "magnetic_order": "none"}, "notes_on_the_results": {"notes": ["Charges from +1 to −1 were calculated, in a supercell of 144 atoms whose images lie 10.6 Å apart. There, at one mean-value k-point, away from Γ, VASP relaxed a range of defect structures with PBEsol, and then, with r²SCAN+rVV10, the best at each charge that the defect held. A relaxation stops, often at its first step in the second functional, once it is predicted to gain under 4 meV more in the first or 8 meV in the second, and that gain is counted. One that runs out of steps may have up to 50 meV left. The size correction (after Kumagai and Oba) uses a static permittivity of 2.4 to 3.6 by axis. Of three sites it is on the one that is lowest at a charge of −1, by 0.07 and 0.18 eV in PBEsol. Its other charges were started only there, and on another site its levels may differ. Of the five sites that F has, only three were calculated.", "Aligned by the mean electrostatic potential, HSE06's valence-band top lies 0.36 eV below r²SCAN+rVV10's, and its conduction-band bottom 0.38 eV above r²SCAN+rVV10's, whose gap is 2.79 eV with the supercell's settings. Unless it is said below, a deep level stays put while those edges move, so its depth changes by that edge's shift.", "At a charge of −1, it has 1 C at 1.70 Å, where F had 1 C at 1.33 Å, and lies 0.4 Å off the site. At a charge of 0, with one unpaired electron and 42% of the atoms' spin on one S, it has 1 C at 1.69 Å, where F had 1 C at 1.33 Å, and lies 0.4 Å off the site. At a charge of +1, it has 2 C at 1.72 to 1.96 Å, where F had 1 C at 1.33 Å, and lies 1.0 Å off the site.", "By these energies the crystal can't form from F₂, H₂, N₂ and O₂ at 1000 K and 1 bar (−1.09 eV for F, −0.71 eV for H, −1.03 eV for N and −1.10 eV for O), so, of the growths that its competing phases allow, the one that needs the least of those gases is taken, whether or not it is the best. These energies put the crystal 299 meV per atom above its competing phases of other formulas, so it is taken as level with them, which narrows the chemical potentials' range or fixes them.", "At a charge of −1 the defect can capture a hole from the valence-band top, which frees 2.18 eV. The atoms then move, and give 0.23 eV to phonons, so the emission peaks at 1.95 eV. Of that relaxation, 0.08 eV is the correction for the cell's size, mostly for the ions' polarisation beyond it. The motion and its forces are only those within the cell. By the forces that set off that motion, the phonons' mean energy is 105 meV. That makes the band 0.36 eV wide at half its height in the cold, and 0.37 eV at 300 K. The classical barrier to capture and the Huang–Rhys factor are too sensitive to the small forces that were left on the initial structure to be given. The atoms can also come to rest in another structure, as the check of that charge shows. Any error in HSE06's gap passes into these energies. One pair of parabolas doesn't describe a move with two such ends, so the phonons' energy, the Huang–Rhys factor, the width and the barrier can't be trusted. The hole is taken from its band's edge, though by this method it first traps itself in this crystal, by perhaps 0.19 eV, which would lower the zero-phonon line by as much. In our tests in GaN, this method's emission peaks were 0.15 to 0.9 eV too low.", "As a check on the capture, its final charge was relaxed in r²SCAN+rVV10 from the initial charge's structure. It ended in another structure, level with the state that is counted.", "With the Fermi level less than 0.23 eV above the valence-band top, or less than 0.97 eV below the conduction-band bottom, its energy is below zero, so it would form until it had pushed the Fermi level back. No growth is in equilibrium with so unstable a crystal. Its own atoms' chemical potentials are on average 0.30 eV higher than those that are used, and one element's may be many times that, which would shift the formation energies, but not the levels. The supercell's shape and volume were held, and the strain around this S reaches its images, so the formation energies may be too high or too low.", "Only the nearest neighbours are listed, so longer bonds may be left out. HSE06 often makes so wide a gap too narrow, by a few tenths of an eV or, in the widest, by over 2 eV, so levels may lie further from one edge or both than is given, and one just inside the true gap may be missed. The edges' error also passes into the formation energies of charged states, and of those with a shallow or localised carrier.", "The remaining notes are on the crystal's structure and ground state.", "Its volume ends 6% smaller than in the measured structure from which it began. The calculation leaves out thermal and zero-point expansion."]}, "run_times": {"this_property": ["Our DFT code, r²SCAN single point, 2 runs (72 atoms): 9 s (18 k-points) and 39 s (72 k-points) on 16 vCPUs (Intel Xeon).", "Our DFT code, r²SCAN single point with band energies, 4 runs (72 atoms): from 25 s (18 k-points, bands at 45 k-points) to 77 s (18 k-points, bands at 95 k-points) on 16 vCPUs (Intel Xeon), summing to 3.1 min.", "Our DFT code, HSE06 single point with band energies (72 atoms, 12 k-points, bands at 2 k-points): 4.4 min on 32 vCPUs (Intel Xeon).", "Our DFT code, r²SCAN DFPT Γ-point phonons, permittivity and Born charges with their ground state (72 atoms, 24 k-points, further k-points of its own for the field's response): 5.8 min on 16 vCPUs (Intel Xeon).", "pydefect, finite-size charge corrections, 12 runs: 2 to 4 s each on 4 vCPUs (AMD EPYC), summing to 31 s.", "Its runs, timed or not, include those on the perfect crystal, and any on an element, but not those behind its hull of competing phases."]}}